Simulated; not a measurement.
{"formula": "C13H10N2O", "space_group": "P2_1", "property": "effective masses", "method": {"name": "r²SCAN+rVV10 without spin–orbit coupling or phonons, as the bare bands' conductivity masses, averaged over each edge's carriers at 300 K", "program": "The DFT code and BoltzTraP2 26.3.1"}, "notes": ["A carrier's mass is the harmonic mean over directions.", "The distance to the next band is the least at one k-point, among the states within 0.1 eV of the edge.", "Coordinates of k are in the reciprocal axes of the conventional cell.", "The remaining notes are on the crystal's structure and ground state.", "In a crystal of molecules, the gap in r²SCAN+rVV10 was typically 35 to 45% narrower than by G₀W₀ in our tests."], "caution": "Some of these results are doubtful; see the notes after them.", "structure": {"cell": {"a": 3.708, "b": 21.925, "c": 5.707, "beta": 93.43}, "sites": [["C", "2a", 0.0176, 0, 0.1252], ["C", "2a", 0.0371, 0.3944, 0.7582], ["C", "2a", 0.0912, 0.4409, 0.9244], ["C", "2a", 0.138, 0.9085, 0.4617], ["C", "2a", 0.1545, 0.3325, 0.8049], ["C", "2a", 0.1824, 0.0137, 0.3449], ["C", "2a", 0.249, 0.2358, 0.7618], ["C", "2a", 0.2427, 0.9684, 0.5121], ["C", "2a", 0.2696, 0.1755, 0.6863], ["C", "2a", 0.3978, 0.2523, 0.9863], ["C", "2a", 0.4169, 0.651, 0.938], ["C", "2a", 0.4333, 0.7108, 0.86], ["C", "2a", 0.4383, 0.1338, 0.8389], ["H", "2a", 0.0235, 0.5354, 1.0061], ["H", "2a", 0.1052, 0.825, 0.5546], ["H", "2a", 0.1563, 0.1621, 0.5145], ["H", "2a", 0.2177, 0.4301, 0.0953], ["H", "2a", 0.2693, 0.0599, 0.3846], ["H", "2a", 0.286, 0.6168, 0.8249], ["H", "2a", 0.3219, 0.7243, 0.6879], ["H", "2a", 0.373, 0.9784, 0.6827], ["H", "2a", 0.4281, 0.3403, 0.143], ["H", "2a", 0.4607, 0.0866, 0.7849], ["O", "2a", 0.2054, 0.8648, 0.6248], ["N", "2a", 0.0995, 0.2868, 0.6529], ["N", "2a", 0.3318, 0.3137, 0.0076]], "relaxed_in": "r²SCAN+rVV10", "starting_structure": "a measured one from the Crystallography Open Database"}, "values": {"electron_mass_mₑ": 3.8, "electron_masses_by_direction_mₑ": {"at 18° from a": 2.8, "at 18° from the normal to the ab plane": 4.3, "along b": 4.8}, "electron_density_of_states_mass_mₑ": 3.5, "effective_density_of_conduction_states_at_300_K_per_cm3": 1.6e+20, "conduction_bottom_at": "zone-boundary point k = (0.5, 0, −0.5)", "distance_to_the_next_conduction_band_eV": 0.0, "hole_mass_mₑ": 3.6, "hole_masses_by_direction_mₑ": {"at 2° from the normal to the bc plane": 2.1, "along b": 3.2, "at 2° from c": 26}, "hole_density_of_states_mass_mₑ": 4.4, "effective_density_of_valence_states_at_300_K_per_cm3": 2.3e+20, "valence_top_at": "Γ", "distance_to_the_next_valence_band_eV": 0.0}, "ground_state": {"method": "r²SCAN+rVV10", "program": "dft", "energy_above_hull_meV_per_atom": 167, "magnetic_order": "none"}, "notes_on_the_results": {"notes": ["A check of the slopes at some points suggests that the interpolation makes the holes about 7% too light."], "on_the_method": {"known_error": "We have no test on crystals of molecules or on bands as narrow as its electrons' and holes', whose masses depend strongly on the functional, and whose real carriers often hop as small polarons."}}, "run_times": {"this_property": ["r²SCAN+rVV10 single point with band energies, 5 runs (52 atoms, 24 k-points): from 24 s (bands at 56 k-points) to 61 s (bands at 320 k-points) on 16 vCPUs (AMD EPYC), summing to 4.0 min.", "BoltzTraP2, band interpolation and Boltzmann transport (52 atoms, 6 bands, 520 irreducible k-points): 5 s on 4 vCPUs (AMD EPYC).", "Together these used 65 vCPU-minutes."]}}